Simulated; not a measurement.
{"formula": "RbGe3As3", "space_group": "Pnma", "property": "point defect", "of": {"defect": "As vacancy", "site": ["As", "4c", 0.1156, 0.25, 0.4164]}, "method": {"name": "DD-RSH-CAM supercell at one k-point, with the atoms held where r²SCAN+rVV10 left them after a search in PBEsol, and corrected for its size", "program": "VASP 6.6.1, with our DFT code for the band gap and the permittivities, and pydefect 0.10.1 for the correction"}, "notes": ["Charges from +3 to −1 were calculated, in a supercell of 84 atoms whose images lie 10.0 Å apart. There, at one mean-value k-point, away from Γ, VASP relaxed 16 defect structures with PBEsol, and then, with r²SCAN+rVV10, the best at each charge that the defect held. A relaxation stops, often at its first step in the second functional, once it is predicted to gain under 4 meV more in the first or 8 meV in the second, and that gain is counted. One that runs out of steps may have up to 50 meV left. The size correction (after Kumagai and Oba) uses a static permittivity of 9.3 to 14.5 by axis. Of three sites it is on the one that is lowest at a charge of +1, by 0.45 and 0.61 eV in PBEsol. Its other charges were started only there, and on another site its levels may differ.", "The exact exchange is cut off at 8.1 Å, the radius of a sphere of the supercell's volume, but the nearest images lie only 10.0 Å apart. A bond's or an ion's electrons spread over an Å or two, so they partly exchange with their own copies, which lowers the valence band, and can put a level in DD-RSH-CAM too high in the gap by perhaps 0.2 eV."], "caution": "Some of these results are doubtful; see the notes after them.", "values": {"stable_charges": null, "transition_levels": null}, "structure": {"cell": {"a": 9.999, "b": 3.823, "c": 19.118}, "sites": [["Rb", "4c", 0.2265, 0.25, 0.0424], ["Ge", "4c", 0.0181, 0.25, 0.6336], ["Ge", "4c", 0.311, 0.25, 0.342], ["Ge", "4c", 0.4117, 0.25, 0.7446], ["As", "4c", 0.0409, 0.25, 0.8663], ["As", "4c", 0.1156, 0.25, 0.4164], ["As", "4c", 0.2406, 0.25, 0.2209]], "relaxed_in": "r²SCAN+rVV10", "starting_structure": "a calculated one from the Materials Project"}, "ground_state": {"method": "r²SCAN+rVV10", "program": "our DFT code", "energy_above_hull_meV_per_atom": 0, "magnetic_order": "none"}, "notes_on_the_results": {"notes": ["VASP then ran DD-RSH-CAM on three of the defect's structures and on the perfect cell, with the atoms held. Those are the states that were stable in r²SCAN or might become so, and the hybrid hasn't tested any other charge. The valence-band top is the perfect cell's highest level, moved by r²SCAN's step from its k-point to the true top, and the gap of 1.3 eV is DD-RSH-CAM's by our DFT code. DD-RSH-CAM's share of exact exchange falls from 100% at short range to 10% at long range, which is the inverse of the crystal's electronic permittivity, and is half way between at 0.4 Å.", "Its levels in DD-RSH-CAM aren't settled, since the exact exchange reaches too far for a supercell of this shape.", "Counting from the valence-band top, the study from r²SCAN+rVV10's energies, in HSE06's gap of 1.2 eV, has (+1/0) at 0.49 eV. That puts (+1/0) 0.73 eV below HSE06's conduction-band bottom.", "These further numbers aren't settled. By DD-RSH-CAM's own states, at +1, 0 and −1, (+1/0) lies 0.58 eV below the conduction-band bottom, and (0/−1) lies 0.14 eV below the conduction-band bottom.", "The remaining notes are on the crystal's structure and ground state.", "At its size, the gap in r²SCAN+rVV10 is typically 20 to 40% too narrow, by our tests, and can be under half the real one."], "on_the_method": {"known_error": "This sort of defect wasn't checked systematically, but donors' levels deeper than 0.1 eV were 0.4 eV from measured ones on average, and anion vacancies' 0.2 eV."}}, "run_times": {"this_property": ["Our DFT code, r²SCAN DFPT permittivity and Born charges with their ground state (28 atoms, 32 k-points, 216-point k-mesh for the density and further k-points of its own for the field's response): 14 s on one H100 GPU.", "Our DFT code, RPA@r²SCAN dielectric matrix at one q-point with its ground state (28 atoms, 2 k-points, 3,049 empty bands, 100 eV screening cutoff): 4.8 min on 16 vCPUs (AMD EPYC).", "Our DFT code, DD-RSH-CAM single point (28 atoms, 18 k-points): 4.2 min on 32 vCPUs (AMD EPYC).", "Our DFT code, DD-RSH-CAM's screened stand-in single point with band energies (28 atoms, 18 k-points, bands at 4 k-points): 5.7 min on 32 vCPUs (AMD EPYC).", "Our DFT code, r²SCAN single point (28 atoms, 12 k-points): 31 s on 4 vCPUs (Intel Xeon Platinum 8488C).", "Our DFT code, r²SCAN single point (28 atoms, 72 k-points): 12 s on 16 vCPUs (AMD EPYC).", "Our DFT code, r²SCAN single point with band energies, 2 runs (28 atoms): 16 s (32 k-points, bands at 4 k-points) and 25 s (12 k-points, bands at 46 k-points) on 16 vCPUs (AMD EPYC).", "Our DFT code, r²SCAN single point with band energies, 2 runs (28 atoms, 12 k-points): 27 s (bands at 15 k-points) and 34 s (bands at 7 k-points) on 4 vCPUs (Intel Xeon 6975P-C).", "Our DFT code, HSE06 single point with band energies (28 atoms, 18 k-points, bands at 4 k-points): 6.1 min on 32 vCPUs (AMD EPYC).", "Our DFT code, r²SCAN DFPT Γ-point phonons, permittivity and Born charges with their ground state (28 atoms, 32 k-points, 216-point k-mesh for the density and further k-points of its own for the field's response): 5.0 min on 32 vCPUs (AMD EPYC).", "pydefect, finite-size charge corrections, 17 runs: 2 to 3 s each on 4 vCPUs (AMD EPYC), summing to 40 s.", "Its runs, timed or not, include those on the perfect crystal, and the semilocal search for the defect's structures."]}}